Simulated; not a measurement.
{"film": "amorphous In–Ga–Zn oxide (In:Ga:Zn = 1:1:4)", "defect": "two H in an oxygen vacancy", "method": "Plane-wave PAW DFT in VASP 6.6.1, with the potentials In_d, Ga_d_GW, Zn, O and H, at 450 eV, in a periodic amorphous cell of about 72 metal atoms, made self-consistent at the one k-point (¼, ¼, ¼). Each run begins with a rough one in PBEsol, which in a charged cell gives a BRMIX warning, as it starts from neutral atoms. Every run is a single point at a structure that r²SCAN relaxed in our DFT code, in a cell that a learned potential had quenched. A defect's structure is a minimum from a search about one site. It needn't be the lowest there, nor its charge the stable one. The cell has one defect for about 100 O, and a uniform background cancels any charge. Its O are matched to the perfect film's by the least movement, which also names any vacant site, and a distance from the defect is from the nearest of that site and its H. r²SCAN and LAK are meta-GGAs, and HSE06 is a screened hybrid. A shift is a core electron's binding energy, as XPS sees it, less its element's mean in the perfect cell. An initial-state shift has no hole, and is that of the depth of r²SCAN's 1s level, for the metals too. A shift with the hole comes from the cost in total energy of taking an electron from one atom's O 1s, In 3d, Ga 2p or Zn 2p shell and out of the cell, while the valence electrons relax, without spin, and the atoms and the other core electrons are held. That cost less the 1s level's depth is set against its mean over eight O, or two atoms of that metal, drawn at random from the perfect cell, and the difference is added to the initial-state shift. A defect's cell is aligned with the perfect one on the levels of the half of the atoms that lie furthest from the defect. The atoms described are any hydroxyl's O, the nearest metal to any H on metal and, where electrons are trapped, the nearby metal or pair of metals whose spheres gain most s electrons in r²SCAN. Beside an H, those must also match the metals that hold the electrons in our DFT code. If that leaves no O or no metal, the most changed one is added, which is that within 4 Å whose 1s level the defect moves most, up or down. In, Ga and Zn count as bonded to O within 2.65, 2.35 and 2.5 Å, and to H within 2.45, 2.2 and 2.25, and H to O within 1.3.", "film's_making": "The film is modelled by 6 cubic, periodic and stoichiometric cells of 156 atoms, with no surface and no hydrogen of their own. A learned potential cooled each from a melt, at 10 K/ps from 1,900 to 700 K, at no pressure. 2 more of this film's cells were dropped for beginning to crystallise. r²SCAN relaxed the cells to zero pressure, though a cube keeps a shear stress of about 1 GPa, and aged them: it put a vacancy (neutral, and +2) or a proton at each O, or a hydride beside each metal atom, relaxed, undid that and relaxed again, and kept any form that was over 0.04 eV lower with no O–O or metal–metal bond. A wider search can still find lower ones. A sputtered or ALD film isn't made so, and its structure may differ.", "known_errors": "An initial-state shift can have the wrong sign beside a defect: in our first 450 or so defects, r²SCAN's hole added 0.4 to 1.0 eV at a hydroxyl, and took 0.3 to 1.0 eV from a metal with trapped electrons, 0.2 ± 0.1 from a hydride's metal and 0.1 ± 0.2 from an O beside a vacancy. Beside a charged defect that was alone, with no free carriers, the shifts would be roughly 0.2 eV higher for each positive charge and lower for each negative one, which can be 100% of them, and that isn't added. The few drawn atoms leave the zero of the shifts with a hole unsure by about 0.04 eV, or 8% of a shift of 0.5 eV. In five defects' cells, a cutoff of 600 eV or four k-points moved r²SCAN's shifts by at most 0.01 eV, or 2% of their mean size. Between gases, such shifts were within about 5% of those of PySCF with all electrons, though each metal had only two or three gases. No larger cell was tried, and no second code has repeated a film.", "lab_check": "Against hydroxyls' measured O 1s shifts in eight crystalline hydroxides and oxyhydroxides, r²SCAN's were 14% (0.16 eV) off on average, mostly too small, which passes our bar of 25%. LAK's and HSE06's were 12% off. In amorphous InGaZnO₄, ZnGa₂O₄ and ZnAl₂O₄, seven separations of O 1s from a metal's line, less the same in that metal's own oxide, were 92% (0.23 eV) off in r²SCAN, which misses that bar, though the sources themselves scatter by 0.1 to 0.3 eV. The shifts of metal–metal bonds in GaSe and InSe had the right sign and were 33% too small, but are too few for a test. No shift at a vacancy or a hydride was checked.", "series": "XPS shifts: pairs of H in oxygen vacancies in amorphous In–Ga–Zn oxide (In:Ga:Zn = 1:1:4)", "cell": {"name": "cell 6, site 118", "atoms_with_no_defect": "In12 Ga12 Zn48 O84", "side_Å": 12.51, "film's_density_g/cm³": 5.7}, "charge": "0", "hydrogen_is": "two H on metals", "metals_about_the_vacant_site_in_the_perfect_film": "In2Zn2", "atoms_within_4_Å_of_the_defect_or_described_below,_by_their_numbers_in_this_cell,_xyz_in_Å": "the vacant site: -1.08 0.35 -1.58; H 155: 0.00 0.00 0.00; H 156: -1.57 0.88 -1.72; Zn 62: 1.61 0.42 0.01; Zn 46: -1.38 0.74 0.60; Zn 53: -3.15 0.45 -2.09; In 10: -0.17 1.62 -2.75; O 144: -2.56 -0.95 -0.11; O 143: 0.74 -0.29 -3.33; O 115: -0.09 -2.63 -0.18; O 81: -2.50 2.32 0.31; O 107: -1.36 3.47 -2.66; O 110: 1.54 1.75 -1.47; O 89: -0.52 1.40 2.34; In 2: 0.82 -1.85 -1.91; O 128: -2.93 -0.69 -3.67; O 138: -3.67 1.87 -3.47; O 88: 2.51 -0.88 -1.22; Zn 34: -2.48 3.64 -1.11; O 109: 2.39 0.20 1.81; Ga 14: -1.83 -2.52 -0.73; O 84: -1.18 -2.65 -2.55; O 86: -0.62 1.71 -4.79; Ga 18: -1.84 -2.04 -4.26; O 99: -5.09 -0.19 -2.01; In 0: 1.03 0.50 3.65; Zn 33: 2.88 -1.65 1.99; Zn 51: 2.62 0.35 -2.83; In 4: -2.59 3.39 -4.50", "atoms": [{"line": "O 1s of atom 84", "is": "the most changed O within 4 Å", "neighbours_(and_how_many_O_each_metal_has)": "Ga at 1.94 Å (4 O), Ga at 1.94 Å (4 O), Zn at 2.06 Å (4 O), In at 2.25 Å (5 O)", "from_the_defect_Å": 3.15, "in_the_perfect_film": "Ga at 1.88 Å (4 O), Zn at 1.95 Å (4 O), In at 2.16 Å (6 O)", "moved_from_there_Å": 0.16, "initial-state_shift_in_r²SCAN_eV": 0.62, "of_which_the_change_from_the_perfect_film_eV": 0.74, "shift_with_the_hole_eV": {"r²SCAN": 0.6, "LAK": 0.62, "HSE06": 0.63}}, {"line": "Zn 2p of atom 62", "is": "the nearest metal to an H on metal", "neighbours": "O at 1.97, 2.00 and 2.00 Å; H at 1.67 Å; nearest metal Zn at 3.02 Å", "from_the_defect_Å": 1.67, "in_the_perfect_film": "O at 1.99, 2.02, 2.02 and 2.05 Å; nearest metal Zn at 3.07 Å", "moved_from_there_Å": 0.22, "initial-state_shift_in_r²SCAN_eV": 0.61, "of_which_the_change_from_the_perfect_film_eV": 0.28, "shift_with_the_hole_eV": {"r²SCAN": 0.3, "LAK": 0.28, "HSE06": 0.31}}, {"line": "Zn 2p of atom 53", "is": "the nearest metal to an H on metal", "neighbours": "O at 1.96, 2.04, 2.04 and 2.50 Å; H at 1.68 Å; nearest metal Zn at 2.94 Å", "from_the_defect_Å": 1.68, "in_the_perfect_film": "O at 1.97, 1.98, 2.07, 2.15 and 2.48 Å; nearest metal Zn at 2.89 Å", "moved_from_there_Å": 0.24, "initial-state_shift_in_r²SCAN_eV": 0.62, "of_which_the_change_from_the_perfect_film_eV": 0.44, "shift_with_the_hole_eV": {"r²SCAN": 0.32, "LAK": 0.34, "HSE06": 0.34}}], "other_atoms_within_4_Å": {"columns": "the atom (and its neighbours), its distance from the defect in Å, its initial-state shift in r²SCAN, and the change in that from the perfect film, in eV", "rows": ["Zn 46 (3 O and 1 H, was 4 O) 1.67 0.68 0.72", "In 10 (4 O and 1 H, was 5 O) 1.89 0.05 0.35", "O 144 (GaZn3) 2.45 0.20 0.27", "O 143 (In2Zn2) 2.60 -0.47 0.18", "O 115 (InGaZn) 2.64 -0.11 0.25", "O 81 (GaZn2) 2.65 -0.11 0.12", "O 107 (In2Zn2) 2.76 -0.04 -0.04", "O 110 (In2Zn2) 2.76 -0.13 0.09", "O 89 (In2Zn2) 2.77 -0.20 -0.32", "In 2 (5 O, was 6 O) 2.78 0.07 0.27", "O 128 (In2GaZn) 2.85 0.07 0.06", "O 138 (In2Zn2) 2.90 -0.52 -0.18", "O 88 (InZn3) 2.92 -0.14 0.18", "Zn 34 (4 O) 2.97 -0.02 0.05", "O 109 (InZn3) 3.00 0.45 0.21", "Ga 14 (4 O) 3.08 0.35 0.40", "O 86 (In2Zn2) 3.32 -0.28 -0.10", "Ga 18 (4 O) 3.67 0.04 -0.14", "O 99 (InGaZn2) 3.69 0.16 0.07", "In 0 (6 O) 3.82 0.29 -0.06", "Zn 33 (4 O) 3.87 0.47 0.06", "Zn 51 (5 O) 3.87 -0.33 0.24", "In 4 (6 O) 3.89 -0.06 -0.12"]}, "initial-state_shifts_in_r²SCAN_of_the_cell's_83_O": {"mean_change_from_the_perfect_film_of_the_14_within_4_Å_eV": 0.11, "greatest_eV": {"here": 0.92, "at_the_same_sites_in_the_perfect_film": 0.64}, "number_over_+0.8_eV": {"here": 1, "at_the_same_sites_in_the_perfect_film": 0}}, "mean_seconds_for_one_hole_on_16_vCPUs,_with_the_last_two_starting_from_r²SCAN's_orbitals": {"the start in PBEsol": 231, "r²SCAN": 324, "LAK": 390, "HSE06": 2415}, "run_times": ["r²SCAN ground state, with core levels and field gradients, in VASP, 2 runs (156 to 157 atoms): 698 to 728 s each on 16 vCPUs (AMD EPYC, Intel Xeon).", "single points with a core hole in r²SCAN, then LAK, then HSE06, in VASP, 3 runs (157 atoms): 3,074 to 3,612 s each on 16 vCPUs (Intel Xeon).", "LAK ground state, with core levels and field gradients, in VASP (157 atoms): 810 s on 16 vCPUs (Intel Xeon).", "HSE06 ground state, with core levels and field gradients, in VASP (157 atoms): 3,259 s on 16 vCPUs (Intel Xeon)."]}